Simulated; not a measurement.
{"series": "The ions of WCl4X, in the gas", "what_changes": "the ligand X", "about": "These values are gathered from the members' own records, and the series may have further members that aren't given here. A pair of members is compared in the methods that have both. The methods disagree on it if two put it in opposite orders, each by more than any stated margin, and it's otherwise too close to tell if one is within that margin. Signs are counted likewise. A percentage is null where the mean size is within the margin. Agreement between methods doesn't show that they're right.", "quantities": [{"quantity": "the vertical ionisation energy, in eV", "methods_and_checks": ["Single points in PySCF, in a triple-zeta basis with diffuse functions (quadruple zeta for CCSD(T)), on ωB97X-D3(BJ) structures, with a shared spin–orbit shift and, unless the value is vertical, zero-point energy. A member may never have been made. The check that follows covers only the members that are marked as within it. On 24 measured vertical ionisation energies of transition metals' compounds (d⁰ and d¹⁰ halides and oxides, metallocenes and two carbonyls), ωB97M-V is off by a mean of 0.22 eV (2.3%), which passes the limit of 5% that was set beforehand, as do its trends."], "members": [{"member": "WHCl4 (X = H)", "ωB97M-V": 8.55, "PBE0-D3(BJ)": 8.34, "r²SCAN-D4": 8.11, "B2GP-PLYP-D3(BJ)": 8.16, "CCSD(T)": 8.31}, {"member": "WFCl4 (X = F)", "ωB97M-V": 9.17, "PBE0-D3(BJ)": 8.88, "r²SCAN-D4": 8.59, "B2GP-PLYP-D3(BJ)": 8.68, "CCSD(T)": 8.88}, {"member": "WCl5 (X = Cl)", "ωB97M-V": 8.97, "PBE0-D3(BJ)": 8.68, "r²SCAN-D4": 8.4, "B2GP-PLYP-D3(BJ)": 8.47, "CCSD(T)": 8.68}, {"member": "WCl4Br (X = Br)", "ωB97M-V": 8.89, "PBE0-D3(BJ)": 8.58, "r²SCAN-D4": 8.31, "B2GP-PLYP-D3(BJ)": 8.35, "CCSD(T)": 8.58}, {"member": "WCl4(NH2) (X = NH2, amido)", "ωB97M-V": 8.73, "PBE0-D3(BJ)": 8.47, "r²SCAN-D4": 8.22, "B2GP-PLYP-D3(BJ)": 8.29, "CCSD(T)": 8.47}, {"member": "WCl4(OH) (X = OH, hydroxo)", "ωB97M-V": 8.9, "PBE0-D3(BJ)": 8.61, "r²SCAN-D4": 8.32, "B2GP-PLYP-D3(BJ)": 8.42, "CCSD(T)": 8.61}], "agreement": {"margin": 0.05, "all methods": {"on_each_member's_sign": {"agree": 6, "disagree": 0}, "on_each_pair's_order": {"agree": 13, "disagree": 0, "too_close_to_tell": 2}}, "PBE0-D3(BJ) against ωB97M-V": {"on_each_member's_sign": {"agree": 6, "disagree": 0}, "on_each_pair's_order": {"agree": 14, "disagree": 0, "too_close_to_tell": 1}, "mean_difference": -0.275, "mean_absolute_difference_as_percent_of_the_mean_size": 3.1, "mean_absolute_difference_in_changes_between_members_as_percent_of_their_mean_size": 15.4}, "r²SCAN-D4 against ωB97M-V": {"on_each_member's_sign": {"agree": 6, "disagree": 0}, "on_each_pair's_order": {"agree": 14, "disagree": 0, "too_close_to_tell": 1}, "mean_difference": -0.543, "mean_absolute_difference_as_percent_of_the_mean_size": 6.1, "mean_absolute_difference_in_changes_between_members_as_percent_of_their_mean_size": 24.0}, "B2GP-PLYP-D3(BJ) against ωB97M-V": {"on_each_member's_sign": {"agree": 6, "disagree": 0}, "on_each_pair's_order": {"agree": 13, "disagree": 0, "too_close_to_tell": 2}, "mean_difference": -0.473, "mean_absolute_difference_as_percent_of_the_mean_size": 5.3, "mean_absolute_difference_in_changes_between_members_as_percent_of_their_mean_size": 24.5}, "CCSD(T) against ωB97M-V": {"on_each_member's_sign": {"agree": 6, "disagree": 0}, "on_each_pair's_order": {"agree": 14, "disagree": 0, "too_close_to_tell": 1}, "mean_difference": -0.28, "mean_absolute_difference_as_percent_of_the_mean_size": 3.2, "mean_absolute_difference_in_changes_between_members_as_percent_of_their_mean_size": 11.5}}}, {"quantity": "the adiabatic ionisation energy, in eV", "methods_and_checks": ["Single points in PySCF, in a triple-zeta basis with diffuse functions (quadruple zeta for CCSD(T)), on ωB97X-D3(BJ) structures, with a shared spin–orbit shift and, unless the value is vertical, zero-point energy. A member may never have been made. Each ion has the lowest form that any start reached. Other isomers weren't searched for, and may lie lower. The check that follows covers only the members that are marked as within it. On 23 measured adiabatic ionisation energies of transition metals' compounds (small oxides, carbonyls, Cp compounds and three monofluorides), ωB97M-V is off by a mean of 0.22 eV (2.9%), which passes the limit of 5% that was set beforehand, as do its trends."], "members": [{"member": "WHCl4 (X = H)", "ωB97M-V": 8.32, "PBE0-D3(BJ)": 8.11, "r²SCAN-D4": 7.94, "B2GP-PLYP-D3(BJ)": 8.0, "CCSD(T)": 8.16}, {"member": "WFCl4 (X = F)", "ωB97M-V": 8.83, "PBE0-D3(BJ)": 8.6, "r²SCAN-D4": 8.37, "B2GP-PLYP-D3(BJ)": 8.46, "CCSD(T)": 8.66}, {"member": "WCl5 (X = Cl)", "ωB97M-V": 8.82, "PBE0-D3(BJ)": 8.55, "r²SCAN-D4": 8.33, "B2GP-PLYP-D3(BJ)": 8.41, "CCSD(T)": 8.62}, {"member": "WCl4Br (X = Br)", "ωB97M-V": 8.75, "PBE0-D3(BJ)": 8.46, "r²SCAN-D4": 8.25, "B2GP-PLYP-D3(BJ)": 8.3, "CCSD(T)": 8.53}, {"member": "WCl4(NH2) (X = NH2, amido)", "ωB97M-V": 8.53, "PBE0-D3(BJ)": 8.28, "r²SCAN-D4": 8.08, "B2GP-PLYP-D3(BJ)": 8.15, "CCSD(T)": 8.33}, {"member": "WCl4(OH) (X = OH, hydroxo)", "ωB97M-V": 8.55, "PBE0-D3(BJ)": 8.31, "r²SCAN-D4": 8.11, "B2GP-PLYP-D3(BJ)": 8.16, "CCSD(T)": 8.36}], "agreement": {"margin": 0.05, "all methods": {"on_each_member's_sign": {"agree": 6, "disagree": 0}, "on_each_pair's_order": {"agree": 13, "disagree": 0, "too_close_to_tell": 2}}, "PBE0-D3(BJ) against ωB97M-V": {"on_each_member's_sign": {"agree": 6, "disagree": 0}, "on_each_pair's_order": {"agree": 13, "disagree": 0, "too_close_to_tell": 2}, "mean_difference": -0.248, "mean_absolute_difference_as_percent_of_the_mean_size": 2.9, "mean_absolute_difference_in_changes_between_members_as_percent_of_their_mean_size": 14.6}, "r²SCAN-D4 against ωB97M-V": {"on_each_member's_sign": {"agree": 6, "disagree": 0}, "on_each_pair's_order": {"agree": 13, "disagree": 0, "too_close_to_tell": 2}, "mean_difference": -0.453, "mean_absolute_difference_as_percent_of_the_mean_size": 5.3, "mean_absolute_difference_in_changes_between_members_as_percent_of_their_mean_size": 21.0}, "B2GP-PLYP-D3(BJ) against ωB97M-V": {"on_each_member's_sign": {"agree": 6, "disagree": 0}, "on_each_pair's_order": {"agree": 13, "disagree": 0, "too_close_to_tell": 2}, "mean_difference": -0.387, "mean_absolute_difference_as_percent_of_the_mean_size": 4.5, "mean_absolute_difference_in_changes_between_members_as_percent_of_their_mean_size": 21.5}, "CCSD(T) against ωB97M-V": {"on_each_member's_sign": {"agree": 6, "disagree": 0}, "on_each_pair's_order": {"agree": 13, "disagree": 0, "too_close_to_tell": 2}, "mean_difference": -0.19, "mean_absolute_difference_as_percent_of_the_mean_size": 2.2, "mean_absolute_difference_in_changes_between_members_as_percent_of_their_mean_size": 11.0}}}, {"quantity": "the adiabatic electron affinity, in eV", "methods_and_checks": ["Single points in PySCF, in a triple-zeta basis with diffuse functions (quadruple zeta for CCSD(T)), on ωB97X-D3(BJ) structures, with a shared spin–orbit shift and, unless the value is vertical, zero-point energy. A member may never have been made. Each ion has the lowest form that any start reached. Other isomers weren't searched for, and may lie lower. The check that follows covers only the members that are marked as within it. On 36 measured adiabatic electron affinities of transition metals' compounds (mostly oxides and carbonyls, with only two halides), ωB97M-V is off by a mean of 0.20 eV (9.8%), which passes the limit of 12% that was set beforehand, as do its trends."], "members": [{"member": "WHCl4 (X = H)", "ωB97M-V": 3.24, "PBE0-D3(BJ)": 3.01, "r²SCAN-D4": 2.91, "B2GP-PLYP-D3(BJ)": 3.0, "CCSD(T)": 3.15}, {"member": "WFCl4 (X = F)", "ωB97M-V": 3.38, "PBE0-D3(BJ)": 3.12, "r²SCAN-D4": 2.93, "B2GP-PLYP-D3(BJ)": 3.11, "CCSD(T)": 3.29}, {"member": "WCl5 (X = Cl)", "ωB97M-V": 3.58, "PBE0-D3(BJ)": 3.3, "r²SCAN-D4": 3.12, "B2GP-PLYP-D3(BJ)": 3.27, "CCSD(T)": 3.46}, {"member": "WCl4Br (X = Br)", "ωB97M-V": 3.63, "PBE0-D3(BJ)": 3.35, "r²SCAN-D4": 3.17, "B2GP-PLYP-D3(BJ)": 3.29, "CCSD(T)": 3.5}, {"member": "WCl4(NH2) (X = NH2, amido)", "ωB97M-V": 3.13, "PBE0-D3(BJ)": 2.86, "r²SCAN-D4": 2.69, "B2GP-PLYP-D3(BJ)": 2.85, "CCSD(T)": 3.02}, {"member": "WCl4(OH) (X = OH, hydroxo)", "ωB97M-V": 3.28, "PBE0-D3(BJ)": 3.04, "r²SCAN-D4": 2.88, "B2GP-PLYP-D3(BJ)": 3.03, "CCSD(T)": 3.21}], "agreement": {"margin": 0.05, "all methods": {"on_each_member's_sign": {"agree": 6, "disagree": 0}, "on_each_pair's_order": {"agree": 11, "disagree": 0, "too_close_to_tell": 4}}, "PBE0-D3(BJ) against ωB97M-V": {"on_each_member's_sign": {"agree": 6, "disagree": 0}, "on_each_pair's_order": {"agree": 13, "disagree": 0, "too_close_to_tell": 2}, "mean_difference": -0.26, "mean_absolute_difference_as_percent_of_the_mean_size": 7.7, "mean_absolute_difference_in_changes_between_members_as_percent_of_their_mean_size": 10.5}, "r²SCAN-D4 against ωB97M-V": {"on_each_member's_sign": {"agree": 6, "disagree": 0}, "on_each_pair's_order": {"agree": 11, "disagree": 0, "too_close_to_tell": 4}, "mean_difference": -0.423, "mean_absolute_difference_as_percent_of_the_mean_size": 12.5, "mean_absolute_difference_in_changes_between_members_as_percent_of_their_mean_size": 23.2}, "B2GP-PLYP-D3(BJ) against ωB97M-V": {"on_each_member's_sign": {"agree": 6, "disagree": 0}, "on_each_pair's_order": {"agree": 13, "disagree": 0, "too_close_to_tell": 2}, "mean_difference": -0.282, "mean_absolute_difference_as_percent_of_the_mean_size": 8.3, "mean_absolute_difference_in_changes_between_members_as_percent_of_their_mean_size": 19.1}, "CCSD(T) against ωB97M-V": {"on_each_member's_sign": {"agree": 6, "disagree": 0}, "on_each_pair's_order": {"agree": 13, "disagree": 0, "too_close_to_tell": 2}, "mean_difference": -0.102, "mean_absolute_difference_as_percent_of_the_mean_size": 3.0, "mean_absolute_difference_in_changes_between_members_as_percent_of_their_mean_size": 11.3}}}, {"quantity": "the peak of the total cross section for ionisation by electrons, in Å²", "methods_and_checks": ["The binary-encounter-Bethe (BEB) model, on PySCF's Hartree–Fock orbitals with its threshold moved to DFT's ionisation energy, or on G₀W₀'s levels from ωB97X-D3(BJ). Both have core potentials beyond Ne. On 1 measured peak cross section of a transition metal's compound, BEB on Hartree–Fock's levels is off by 0.30 Å² (2.0%), but that is too few to judge."], "members": [{"member": "WHCl4 (X = H)", "BEB on Hartree–Fock's levels": 16.3, "BEB on G₀W₀'s levels": 19.1}, {"member": "WFCl4 (X = F)", "BEB on Hartree–Fock's levels": 16.1, "BEB on G₀W₀'s levels": 19.1}, {"member": "WCl5 (X = Cl)", "BEB on Hartree–Fock's levels": 18.4, "BEB on G₀W₀'s levels": 21.8}, {"member": "WCl4Br (X = Br)", "BEB on Hartree–Fock's levels": 19.3, "BEB on G₀W₀'s levels": 22.8}, {"member": "WCl4(NH2) (X = NH2, amido)", "BEB on Hartree–Fock's levels": 18.3, "BEB on G₀W₀'s levels": 21.6}, {"member": "WCl4(OH) (X = OH, hydroxo)", "BEB on Hartree–Fock's levels": 17.2, "BEB on G₀W₀'s levels": 20.4}], "agreement": {"BEB on G₀W₀'s levels against BEB on Hartree–Fock's levels": {"on_each_member's_sign": {"agree": 6, "disagree": 0}, "on_each_pair's_order": {"agree": 14, "disagree": 0, "too_close_to_tell": 1}, "mean_difference": 3.2, "mean_absolute_difference_as_percent_of_the_mean_size": 18.2, "mean_absolute_difference_in_changes_between_members_as_percent_of_their_mean_size": 20.5}}}, {"quantity": "the mean static electronic polarisability, in Å³", "methods_and_checks": ["ωB97M-V without its VV10 term, in PySCF, with all electrons in x2c-TZVPPall and diffuse functions. The polarisability is the electronic part alone, from the dipole in small static fields. The check that follows covers only the members that are marked as within it. On 16 measured polarisabilities (of hydrides, halides, three metallocenes and OsO4), ωB97M-V is off by a mean of 0.31 Å³ (3.6%), which passes the limit of 6% that was set beforehand, as do its trends."], "members": [{"member": "WHCl4 (X = H)", "ωB97M-V": 15.7}, {"member": "WFCl4 (X = F)", "ωB97M-V": 15.6}, {"member": "WCl5 (X = Cl)", "ωB97M-V": 18.8}, {"member": "WCl4Br (X = Br)", "ωB97M-V": 19.6}, {"member": "WCl4(NH2) (X = NH2, amido)", "ωB97M-V": 17.3}, {"member": "WCl4(OH) (X = OH, hydroxo)", "ωB97M-V": 16.6}]}]}